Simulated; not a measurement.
{"formula": "MgHg3Te4", "space_group": "I-42m", "property": "Seebeck coefficient against doping and temperature", "of": {"carriers": "electrons"}, "method": {"name": "Boltzmann equation at a constant relaxation time, on HSE06's bands with spin–orbit coupling, as our own script fitted them to its levels and r²SCAN's", "program": "The DFT code and BoltzTraP2 26.3.1", "known_error": "In our tests on 16 doped crystals with gaps under 1 eV in r²SCAN, it missed 66 measured coefficients by 20 μV/K in the median, and nine in ten by under 70."}, "notes": ["BoltzTraP2 interpolated the bands from 133 k-points that symmetry leaves distinct, and misses further points near the edges by about 1 meV.", "The undoped values hang on the gap, and the coefficient above all on the assumption that electrons and holes have the same relaxation time. At 300 and 600 K they hold only for a perfect crystal, since a real one's defects can outnumber so few carriers. At 300 K the coefficient can be tens of μV/K off, since the sums count no state over 18 kT from the Fermi level.", "Each mass is that of one parabolic band with as many electrons and the same conductivity or Seebeck coefficient. Those are of the electrons alone, and count the undoped crystal's own among them.", "The values without an axis are for grains of all orientations side by side.", "While one sign of carrier conducts, the coefficient depends on how the relaxation time changes with energy, and not on its length. The second set of values has scattering in proportion to the density of states, which in doped crystals missed measurements by more, nearly always falling short, and sometimes had the wrong sign.", "The highest power factor is sought among the dopings of 10¹⁷ to 10²¹ per cm³ that give the coefficient the carriers' own sign, and leave the Fermi level within 0.5 eV of the gap.", "Doping only moves the Fermi level in the static crystal's bands, which is crude at 10²¹ per cm³. Phonon drag and polarons are left out, and whether the crystal can be so doped or so heated isn't calculated.", "The remaining notes are on the crystal's structure and ground state.", "The ground state's two gaps alone don't show whether spin–orbit coupling has inverted the bands.", "With spin–orbit coupling a gap in r²SCAN+rVV10 is usually too narrow, unless the bands are inverted, so it needn't be nearer the real one than the gap without."], "caution": "Some of these results are doubtful; see the notes after them.", "structure": {"cell": {"a": 6.502, "c": 13.008}, "sites": [["Mg", "2a", 0, 0, 0], ["Hg", "2b", 0, 0, 0.5], ["Hg", "4d", 0, 0.5, 0.25], ["Te", "8i", 0.2471, 0.2471, 0.1236]], "relaxed_in": "r²SCAN+rVV10", "starting_structure": "a calculated one from the Alexandria database"}, "values": {"net_doping_per_cm3": [1e+18, 1e+19, 1e+20, 1e+21], "seebeck_coefficient_microvolt_per_K": {"300 K": [-144, -46, null, null], "600 K": [-232, -92, null, null], "900 K": [-258, -133, null, null]}, "seebeck_coefficient_with_scattering_by_density_of_states_microvolt_per_K": {"300 K": [-91, -12, null, null], "600 K": [-164, -32, null, null], "900 K": [-204, -59, null, null]}, "seebeck_coefficient_by_axis_microvolt_per_K": {"a": {"300 K": [-144, -46, null, null], "600 K": [-232, -92, null, null], "900 K": [-259, -133, null, null]}, "c": {"300 K": [-144, -46, null, null], "600 K": [-232, -92, null, null], "900 K": [-258, -133, null, null]}}, "conductivity_over_relaxation_time_1e18_per_ohm_m_s": {"300 K": [0.42, 2.9, null, null], "600 K": [0.36, 2.8, null, null], "900 K": [0.37, 2.5, null, null]}, "conductivity_over_relaxation_time_by_axis_1e18_per_ohm_m_s": {"a": {"300 K": [0.42, 2.9, null, null], "600 K": [0.37, 2.8, null, null], "900 K": [0.37, 2.6, null, null]}, "c": {"300 K": [0.4, 2.8, null, null], "600 K": [0.35, 2.7, null, null], "900 K": [0.36, 2.5, null, null]}}, "undoped_seebeck_coefficient_microvolt_per_K": {"300 K": -694, "600 K": -335, "900 K": -218}, "undoped_seebeck_coefficient_with_scattering_by_density_of_states_microvolt_per_K": {"300 K": -871, "600 K": -424, "900 K": -277}, "undoped_seebeck_coefficient_by_axis_microvolt_per_K": {"a": {"300 K": -697, "600 K": -337, "900 K": -220}, "c": {"300 K": -688, "600 K": -331, "900 K": -215}}, "undoped_conductivity_over_relaxation_time_1e18_per_ohm_m_s": {"300 K": 3.7e-05, "600 K": 0.017, "900 K": 0.17}, "undoped_conductivity_over_relaxation_time_by_axis_1e18_per_ohm_m_s": {"a": {"300 K": 3.7e-05, "600 K": 0.018, "900 K": 0.17}, "c": {"300 K": 3.6e-05, "600 K": 0.017, "900 K": 0.16}}, "undoped_carriers_of_each_sign_per_cm3": {"300 K": 71000000000000.0, "600 K": 4.1e+16, "900 K": 4.6e+17}, "fermi_level_above_the_conduction_band_bottom_eV": {"300 K": [0.05, 0.23, null, null], "600 K": [0.01, 0.21, null, null], "900 K": [-0.05, 0.18, null, null]}, "conductivity_mass_in_electron_masses": {"300 K": [0.068, 0.097, null, null], "600 K": [0.078, 0.1, null, null], "900 K": [0.091, 0.11, null, null]}, "seebeck_mass_in_electron_masses": {"300 K": [0.058, 0.072, null, null], "600 K": [0.063, 0.075, null, null], "900 K": [0.07, 0.08, null, null]}, "highest_power_factor_over_relaxation_time_1e10_W_per_m_K2_s": {"300 K": 0.87, "600 K": 2.4, "900 K": 4.5}, "doping_at_that_power_factor_per_cm3": {"300 K": 1e+18, "600 K": 5e+18, "900 K": 1e+19}, "seebeck_coefficient_at_that_power_factor_microvolt_per_K": {"300 K": -132, "600 K": -129, "900 K": -123}, "gap_of_these_bands_eV": 0.54}, "ground_state": {"method": "r²SCAN+rVV10", "program": "dft", "energy_above_hull_meV_per_atom": 13, "magnetic_order": "none"}, "notes_on_the_results": {"notes": ["The bands are r²SCAN's, corrected by a fit to HSE06's own levels at 35 k-points. Near the edges the fit misses a point that is left out of it by about 5 meV, on average.", "The bands have a gap of 0.54 eV, against a gap of 0.19 eV in r²SCAN with spin–orbit coupling.", "Within 0.3 eV of their bottom, the conduction bands have minima at Γ (one valley).", "The undoped crystal's own electrons and holes change the coefficient by 10 μV/K or more up to 10¹⁸ per cm³ at 900 K, and the second set's often at heavier doping and lower temperature too. Those values hang on the gap, and on giving electrons and holes the same relaxation time.", "A null Seebeck coefficient at one doping is where the Fermi level would lie over 0.5 eV beyond the gap, which wasn't calculated.", "The remaining notes are on the crystal's structure and ground state.", "In r²SCAN+rVV10, a gap as narrow as this crystal's is often half the real one, or less."]}, "run_times": {"this_property": ["r²SCAN single point, 2 runs (8 atoms): 9 s (32 k-points) and 15 s (147 k-points) on 4 vCPUs (AMD EPYC).", "r²SCAN single point with band energies, 2 runs (8 atoms, 75 k-points): 10 s (bands at 3 k-points) and 26 s (bands at 61 k-points) on 4 vCPUs (AMD EPYC).", "r²SCAN+SOC single point with band energies, 6 runs (8 atoms, 75 k-points): from 12 s (bands at 8 k-points) to 34 s (bands at 70 k-points) on 16 vCPUs (AMD EPYC), summing to 1.9 min.", "Gaussian-process model of a hybrid's correction to the bands, 3 runs: 1 s each on 4 vCPUs (AMD EPYC), summing to 3 s.", "HSE06+SOC single point with band energies, 2 runs (8 atoms, 16 k-points, light settings): 2.2 min (bands at 12 k-points) and 2.6 min (bands at 18 k-points) on 16 vCPUs (AMD EPYC).", "BoltzTraP2, band interpolation and Boltzmann transport (8 atoms, 8 bands, 133 irreducible k-points): 7 s on 4 vCPUs (AMD EPYC).", "BoltzTraP2, band interpolation and search for valleys (8 atoms, 8 bands, 133 irreducible k-points): 7 s on 4 vCPUs (AMD EPYC).", "Together these used 1.9 vCPU-hours."]}}